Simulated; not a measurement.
{"formula": "Ag2MgGeS4", "space_group": "I-4", "property": "point defect", "of": {"defect": "Ag vacancy", "site": ["Ag", "2c", 0, 0.5, 0.25]}, "method": {"name": "HSE06 supercell at one k-point, with the atoms held where r²SCAN left them after a search in PBEsol, and corrected for its size", "program": "VASP 6.6.1, with our DFT code for the band gap and the permittivities, and pydefect 0.10.1 for the correction", "known_error": "This sort of defect wasn't checked systematically, but donors' levels deeper than 0.1 eV were 0.3 eV from measured ones on average, and anion vacancies' 0.5 eV."}, "notes": ["Charges from +1 to −1 were calculated, in a supercell of 48 atoms whose images lie 10.6 Å apart. There, at one mean-value k-point, away from Γ, VASP relaxed nine defect structures with PBEsol, and then, with r²SCAN, the best at each charge that the defect held. A relaxation stops, often at its first step in the second functional, once it is predicted to gain under 4 meV more in the first or 8 meV in the second, and that gain is counted. One that runs out of steps may have up to 50 meV left. The size correction (after Kumagai and Oba) uses a static permittivity of 7.9 to 8.3 by axis. Of two sites it is on the one that is lowest at a charge of −1, by 0.10 eV in PBEsol. Its other charges were started only there, and on another site its levels may differ.", "Only the nearest neighbours are listed, so longer bonds may be left out.", "The remaining notes are on the crystal's structure and ground state.", "r²SCAN puts Cu's and Ag's filled d levels too high, so such a compound's gap is typically 0.6 to 1.1 eV too narrow, and can close."], "caution": "Some of these results are doubtful; see the notes after them.", "structure": {"cell": {"a": 5.754, "c": 10.812}, "sites": [["Ag", "2a", 0, 0, 0], ["Ag", "2c", 0, 0.5, 0.25], ["Mg", "2b", 0, 0, 0.5], ["Ge", "2d", 0, 0.5, 0.75], ["S", "8g", 0.217, 0.2689, 0.6314]], "relaxed_in": "r²SCAN", "starting_structure": "a calculated one, made by putting other elements into a structure from the Materials Project or the Crystallography Open Database and relaxing it with the learned potential PET-OMat"}, "values": {"host_band_gap_eV": 2.43, "stable_charges": null, "transition_levels": [{"charges": "+1/0", "above_valence_band_eV": null, "below_conduction_band_eV": null}, {"charges": "0/-1", "above_valence_band_eV": null, "below_conduction_band_eV": null}]}, "ground_state": {"method": "r²SCAN", "program": "our DFT code", "energy_above_hull_meV_per_atom": 3, "magnetic_order": "none"}, "notes_on_the_results": {"notes": ["VASP then ran HSE06 on three of the defect's structures and on the perfect cell, with the atoms held. Those are the states that were stable in r²SCAN or might become so, and the hybrid hasn't tested any other charge. The valence-band top is the perfect cell's highest level, moved by r²SCAN's step from its k-point to the true top, and the gap of 2.4 eV is HSE06's by our DFT code.", "As the Fermi level rises through the gap, the defect's charge seems to go from +1 to 0, then −1. (+1/0) isn't settled: at a charge of 0, the search for a trapped hole found only one that has at most a quarter of its orbital on any one atom, and whose depth this method can't give. Such a carrier can still be a small polaron that one atom shares with its neighbours. By r²SCAN or r²SCAN+rVV10, with the self-interaction taken out, most that we examined had over two thirds of their orbital on seven atoms. The charge of +1 may not be stable at all, since the state at a charge of 0 may lie lower. (0/−1) isn't settled: at a charge of 0, the search for a trapped hole found only one that has at most a quarter of its orbital on any one atom, and whose depth this method can't give. Whatever that state's energy, the charges +1 and −1 cross 0.14 eV above the valence-band top and 2.28 eV below the conduction-band bottom, so the acceptor level is at least that deep.", "Counting from the valence-band top, the study from r²SCAN's energies, in the same gap, has (0/−1) not settled.", "At a charge of −1, its 4 nearest S (at first 2.59 Å away) move about 0.1 Å inwards. At a charge of +1, one S atom nearby moves 1.1 Å, and then has 1 S at 2.07 Å and 1 Ge at 2.39 Å, while one other S atom moves 0.9 Å.", "In HSE06 some of the charge is in a band at a charge of 0, so that state is left out.", "These further numbers aren't settled. A state at a charge of 0 isn't counted, since some of the charge is in a band. If it is counted, then by HSE06's own states, at +1, 0 and −1, (+1/0) lies 0.05 eV above the valence-band top, and (0/−1) lies 0.24 eV above the valence-band top. The energy of a hole in a wide orbital depends on the cell. At its one k-point, the perfect crystal's highest filled level lies 0.05 eV below the valence-band top, and the hole gains up to 0.12 eV by exchange with itself.", "The study in r²SCAN has these doubts, which the hybrid hasn't tested. With the Fermi level at the valence-band top, Mg on Ag's site and a distant vacancy of Mg together cost 1.0 eV less, so there this vacancy may turn into such a pair.", "HSE06 often makes so wide a gap too narrow, by a few tenths of an eV or, in the widest, by over 2 eV, so levels may lie further from one edge or both than is given, and one just inside the true gap may be missed."]}, "run_times": {"this_property": ["Our DFT code, r²SCAN single point (8 atoms, 4×4×4 k-mesh): 7 s on 4 vCPUs (AMD EPYC).", "Our DFT code, HSE06 single point with band energies (8 atoms, 4×4×4 k-mesh, bands at 1 k-point): 36 s on 16 vCPUs (AMD EPYC).", "Our DFT code, r²SCAN single point with band energies (8 atoms, 5×5×5 k-mesh, bands at 4 k-points): 7 s on 4 vCPUs (AMD EPYC).", "Our DFT code, r²SCAN DFPT Γ-point phonons, permittivity and Born charges with their ground state (8 atoms, 75 k-points, further k-points of its own for the field's response): 33 s on 16 vCPUs (AMD EPYC).", "pydefect, finite-size charge corrections, 14 runs: 2 to 3 s each on 4 vCPUs, summing to 29 s.", "Its runs, timed or not, include those on the perfect crystal, and the semilocal search for the defect's structures."]}}